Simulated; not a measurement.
{"formula": "EuMgRh", "space_group": "P-62m", "property": "orbital make-up of the electronic states", "method": {"name": "r²SCAN, with Löwdin's projections of the states", "program": "our DFT code", "known_error": "In our tests on 61 crystals, our DFT code and VASP agreed within 0.05 eV on a centre and 1 point on a share nine times in ten, but another choice of orbitals often changes a share by 10 to 60% of itself, and typically moves a centre by 0.1 eV, or by 0.3 for an early metal's d and 0.7 for a metal's p."}, "notes": ["Our DFT code projects the states on free atoms' orbitals, made orthogonal by Löwdin's method, and our own script averages over energy, so counts and shares are approximate.", "A shell's centre is the mean energy of the middle 80% of its filled states, over all its element's atoms, and its marks are the means around their 10% and 90% points. Its count includes its share of the bonds, so a formally empty shell has one too.", "Energies are from the Fermi level, and states are counted down to −12 eV, or −17 for Eu 5d. A shell may have gaps between its marks, so its centre is a mean and needn't be a level. Weight in a distant band can pull a mark far out, and the centre too.", "Densities of states are of both spins, and are converged to about 5%, except beside narrow peaks and in dips. Those at the Fermi level are averaged over about 0.1 eV, so beside a steep edge they take in its tail.", "The rest of the states lies in shells that aren't named, such as most elements' outer s, or in no orbital, as between the atoms. Most metals' empty p shells aren't projected on, so their neighbours' counts and shares take in part of that weight.", "The d shell of Eu is wide enough to take in part of the neighbours' states, so its weight in the filled states and at the Fermi level can be too high.", "These states are calculated without spin–orbit coupling, which would split Eu 4f.", "The remaining notes are on the crystal's structure and ground state.", "r²SCAN puts Eu's filled 4f levels too high, which narrows the gap of a compound of divalent Eu or closes it, and its volume can be 5% too small. It also binds trivalent Eu too weakly, by about 0.6 eV for each Eu atom beyond its usual error, in our test against measurement.", "r²SCAN can choose the wrong magnetic order in a metal."], "caution": "The crystal's structure or ground state is in some doubt; see the notes after the results.", "values": {"filled_shells": {"Eu 5d": {"electrons_per_atom": 1.9, "centre_eV": -2.04, "lower_mark_eV": -3.5, "upper_mark_eV": -0.4}, "Eu 4f": {"electrons_per_atom": 6.8, "centre_eV": -0.32, "lower_mark_eV": -0.6, "upper_mark_eV": -0.2}, "Rh 4d": {"electrons_per_atom": 8.7, "centre_eV": -1.88, "lower_mark_eV": -2.7, "upper_mark_eV": -1.2}}, "states_at_the_fermi_level_per_eV_per_atom": 1.09, "mean_states_per_eV_per_atom_in_ranges_from_the_fermi_level": {"−1.5 to 0 eV": 2.02, "−0.3 to 0 eV": 3.6, "0 to 0.3 eV": 0.62, "0 to 1.5 eV": 0.58}, "shares_at_the_fermi_level_percent": {"Eu 4f": 57, "Rh 4d": 14, "Eu 5d": 13, "the rest": 15}, "states_at_the_fermi_level_per_eV_per_atom_of_its_element": {"Eu 5d": 0.44, "Eu 4f": 1.87, "Rh 4d": 0.47}}, "structure": {"cell": {"a": 7.272, "c": 4.269}, "sites": [["Eu", "3f", 0.4183, 0, 0], ["Mg", "3g", 0.7598, 0, 0.5], ["Rh", "1a", 0, 0, 0], ["Rh", "2d", "1/3", "2/3", 0.5]], "relaxed_in": "r²SCAN", "starting_structure": "a calculated one from the Alexandria database"}, "ground_state": {"method": "r²SCAN", "program": "our DFT code", "energy_above_hull_meV_per_atom": 13, "magnetic_order": "ferromagnetic"}, "notes_on_the_results": {"notes": ["Within 1.5 eV of the Fermi level the density of states, per eV and atom and averaged over about 0.1 eV, is highest (7.23) at −0.30 eV. It stays above half of that from −0.47 to −0.18 eV. Within 1.5 eV of the Fermi level it is lowest (0.37) at +0.40 eV.", "The remaining notes are on the crystal's structure and ground state.", "The crystal lies 13 meV per atom above another structure of this formula, one built by analogy with a form of PrMgRh, in space group Pnma."]}, "run_times": {"this_property": ["Our DFT code, r²SCAN single point with density of states (9 atoms, 288 k-points, 1,815-point k-mesh for the density of states, spin-polarised): 67 s on 16 vCPUs (Intel Xeon)."]}}